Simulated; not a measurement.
{"formula": "Rb2NaSc3F12", "space_group": "R-3m", "property": "effective masses", "method": {"name": "r²SCAN without spin–orbit coupling or phonons, as the bare bands' conductivity masses, averaged over each edge's carriers at 300 K", "program": "The DFT code and BoltzTraP2 26.3.1"}, "notes": ["A carrier's mass is the harmonic mean over directions.", "The distance to the next band is the least at one k-point, among the states within 0.1 eV of the edge.", "Values are capped at 50 mₑ. A heavier mass is only rough, and the interpolation's noise can make it far too light.", "Coordinates of k are in the reciprocal axes of the conventional cell.", "The remaining notes are on the crystal's structure and ground state.", "The gap of a halide in r²SCAN is typically 25 to 35% too narrow, by our tests."], "caution": "Some of these results are doubtful; see the notes after them.", "structure": {"cell": {"a": 7.768, "c": 18.46}, "sites": [["Rb", "6c", 0, 0, 0.3545], ["Na", "3a", 0, 0, 0], ["Sc", "9d", 0.5, 0, 0.5], ["F", "18h", 0.1249, 0.8751, 0.1772], ["F", "18h", 0.1522, 0.8478, 0.9394]], "relaxed_in": "r²SCAN", "starting_structure": "a calculated one from the Alexandria database"}, "values": {"electron_mass_mₑ": 5.5, "electron_masses_by_direction_mₑ": {"in the ab plane": 3.7, "along c": "over 50"}, "electron_density_of_states_mass_mₑ": 12, "effective_density_of_conduction_states_at_300_K_per_cm3": 1e+21, "conduction_bottom_at": "zone-boundary point k = (0, 0, 1.5)", "distance_to_the_next_conduction_band_eV": 0.0, "hole_mass_mₑ": 7.9, "hole_masses_by_direction_mₑ": {"in the ab plane": 18, "along c": 3.7}, "hole_density_of_states_mass_mₑ": 15, "effective_density_of_valence_states_at_300_K_per_cm3": 1.4e+21, "valence_top_at": "zone-boundary point k = (0, 0.5, 1)", "distance_to_the_next_valence_band_eV": 0.0}, "ground_state": {"method": "r²SCAN", "program": "dft", "energy_above_hull_meV_per_atom": 57, "magnetic_order": "none"}, "notes_on_the_results": {"notes": ["Electrons, whose edge lies at the zone-boundary point k = (0, 0, 1.5): 3.69 mₑ in the ab plane and over 240 along c, with a harmonic mean of 5.50. Their density-of-states mass, with all bands and valleys, is 11.8 mₑ. Two bands meet at the edge, to within 5 meV.", "HSE06 puts the conduction bottom at Γ, so the electrons' masses may differ from these.", "A check of the slopes at some points suggests that the interpolation makes the holes about 12% too heavy."], "on_the_method": {"known_error": "We have no test on bands as narrow as its electrons' and holes', whose masses depend strongly on the functional, and whose real carriers often hop as small polarons."}}, "run_times": {"this_property": ["r²SCAN single point with band energies, 2 runs (18 atoms, 3×3×3 k-mesh): 8 s (bands at 1 k-point) and 15 s (bands at 31 k-points) on 4 vCPUs (Intel Xeon).", "r²SCAN single point with band energies, 4 runs (18 atoms, 3×3×3 k-mesh): from 25 s (bands at 69 k-points) to 32 s (bands at 320 k-points) on 16 vCPUs (Intel Xeon), summing to 1.9 min.", "BoltzTraP2, band interpolation and Boltzmann transport (18 atoms, 17 bands, 222 irreducible k-points): 9 s on 4 vCPUs (Intel Xeon).", "Together these used 33 vCPU-minutes."]}}